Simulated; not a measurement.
{"formula": "CuMoO4", "space_group": "Cmcm", "property": "Bader charges", "method": {"name": "r²SCAN+U (U = 3 eV on Cu and 2.7 eV on Mo), with Bader's analysis of the density", "program": "our DFT code", "known_error": "In our tests on over 100 crystals, our DFT code's and VASP's mean charges of an element differed by 0.01 e in the median, and by about 0.3 e at most, in perchlorates, where our DFT code's match a calculation with all the electrons."}, "notes": ["Sites are numbered by element in the order of the structure's list, and are given only where an element's atoms differ by 0.05 e or more.", "A Bader charge is not an oxidation state: in a salt it's usually smaller, and in an alloy it also counts how the atoms share the space.", "Our own script averages the atoms' charges, and gives any maximum of the density on a bond between two like atoms of a non-metal or metalloid to those atoms.", "The remaining notes are on the crystal's structure and ground state.", "In our tests on ten oxides and oxychlorides of divalent Cu, the gap in r²SCAN with a U missed measured ones by 0.4 eV on average, and was from 1.0 too narrow to 0.4 too wide.", "r²SCAN+U can choose the wrong magnetic order, or give one to a crystal that really has none."], "caution": "The crystal's structure or ground state is in some doubt; see the notes after the results.", "values": {"mean_charges_e": {"Cu": 1.33, "Mo": 2.73, "O": -1.02}, "charges_of_unlike_sites_e": {"O1": -0.92, "O2": -1.11}, "mean_basin_volumes_Å3": {"Cu": 9.1, "Mo": 10.9, "O": 14.2}}, "structure": {"cell": {"a": 5.64, "b": 9.227, "c": 5.914}, "sites": [["Cu", "4a", 0, 0, 0], ["Mo", "4c", 0, 0.3615, 0.25], ["O", "8f", 0, 0.2525, 0.016], ["O", "8g", 0.234, 0.9787, 0.25]], "relaxed_in": "r²SCAN+U (U = 3 eV on Cu and 2.7 eV on Mo)", "starting_structure": "a calculated one from the Open Quantum Materials Database"}, "ground_state": {"method": "r²SCAN+U", "program": "our DFT code", "energy_above_hull_meV_per_atom": 43, "magnetic_order": "antiferromagnetic"}, "notes_on_the_results": {"notes": ["The remaining notes are on the crystal's structure and ground state.", "Started from a learned potential's guess instead, DFT relaxes the crystal into another form, with space group Cmcm and 13.11 Å³ per atom, which is 10 meV per atom lower.", "The crystal lies 43 meV per atom above another structure of this formula, a measured one (COD 1535336) in space group P-1."]}, "run_times": {"this_property": ["Our DFT code, r²SCAN+U single point with Bader charges (24 atoms, 144 k-points, spin-polarised): 73 s on 16 vCPUs (AMD EPYC)."]}}